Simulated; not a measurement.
{"formula": "Ti2In", "space_group": "I4/mmm", "property": "magnetic ground state among collinear orders", "method": {"name": "r²SCAN", "program": "dft", "known_error": "On metals with no moment on V to Ni or in an f shell in our tests, it told rightly whether a magnet has a net moment or is an antiferromagnet in 4 of 7, gave moments to 7 of 18 that have no magnetic order, and made weak magnets' moments several times too large. Its competing phases and elements may have used one too. Put on one zero, their energies agreed within 0.13 meV per atom in nine of ten, but about one magnetic run in fifty ended in another state."}, "notes": ["The moments are spins alone, and a site's is that within a sphere whose radius is about 0.4 of its atom's shortest bond.", "r²SCAN can give a metal moments that are too large, or that the real one lacks, and can choose the wrong order."], "caution": "Some of these results are doubtful; see the notes after them.", "values": {"magnetic_order": "antiferromagnetic", "kind_of_order_is_decided_in_this_method": true, "net_moment_μB_per_formula_unit": 0.0, "site_moments_μB": {"Ti": [0.66, -0.66]}, "list_of_orders": [{"order": "spins opposed in half of the Ti–Ti pairs at 2.80 Å, none at 3.47 Å and none at 6.51 Å", "energy_meV_per_magnetic_atom": -17.9}, {"order": "spins opposed in half of the Ti–Ti pairs at 2.80 Å, none at 3.47 Å and all at 6.51 Å", "energy_meV_per_magnetic_atom": -17.6}, {"order": "the ground state's order (spins opposed in half of the Ti–Ti pairs at 2.80 Å, all at 3.47 Å and all at 6.51 Å)", "energy_meV_per_magnetic_atom": -16.1}, {"order": "no moments", "energy_meV_per_magnetic_atom": 0}]}, "structure": {"cell": {"a": 3.335, "c": 10.011}, "sites": [["Ti", "4e", 0, 0, 0.3245], ["In", "2a", 0, 0, 0]], "relaxed_in": "r²SCAN", "starting_structure": "a calculated one, made by putting other elements into a structure from the Materials Project or the Crystallography Open Database and relaxing it with the learned potential PET-OMat"}, "ground_state": {"method": "r²SCAN", "program": "dft", "energy_above_hull_meV_per_atom": 0}, "notes_on_the_results": {"notes": ["By their coarse meshes of k-points, the list's energies can be several meV off.", "Spins are opposed in half of the Ti–Ti pairs at 2.79 Å and in all at 3.34 Å.", "This is the lowest state found from 11 collinear starts. The list's distances and energies, per Ti, are from rougher runs with fewer k-points, on the structure relaxed from parallel spins. With the two compared states relaxed and with the full k-points, this state lies 24 meV per Ti below the state without moments. The order that is lowest in the list ends 0.6 meV per Ti above this one.", "In its magnetic order, a distortion strains the crystal by up to 1.2%, which is averaged out in the structure that is given."]}}